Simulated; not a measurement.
{"formula": "ScNi2RhB", "space_group": "P4/mmm", "property": "magnetic moments under pressure", "method": {"name": "r²SCAN, from cells of slightly less and more volume with the shape and atoms relaxed, at 0 K", "program": "dft", "known_error": "In our tests of r²SCAN on three strongly magnetic metals, the net moment's fall with pressure was within 12% of the measured one in two of them, but three times too small in YFe₂, and in 29 crystals whose d ln m/d ln V was 1 or more, another meta-GGA found no magnetic order in half, and typically differed by a factor of two in the rest."}, "caution": "The crystal's structure or ground state is in some doubt; see the notes after the results.", "values": {"log_moment_slope_with_log_volume": 5.6, "hydrostatic_bulk_modulus_GPa": 187}, "structure": {"cell": {"a": 3.9, "c": 4.068}, "sites": [["Sc", "1a", 0, 0, 0], ["Ni", "2e", 0, 0.5, 0.5], ["Rh", "1c", 0.5, 0.5, 0], ["B", "1d", 0.5, 0.5, 0.5]], "relaxed_in": "r²SCAN", "starting_structure": "a calculated one from the Alexandria database"}, "ground_state": {"method": "r²SCAN", "program": "dft", "energy_above_hull_meV_per_atom": 97, "magnetic_order": "antiferromagnetic", "kind_of_order_is_decided_in_this_method": false}, "notes_on_the_results": {"notes": ["With 2% less and more volume (steps of 0.02 in ln V), and the shape and atoms relaxed, in the same magnetic order, the pressure changes by +3.91 and −3.58 GPa, which is a bulk modulus of 187 GPa. Each 1% of volume changes a by 0.35% and c by 0.30%.", "The integral of the spin density's size, which is 0.10 μB per atom, changes by −11.00% when squeezed and by +11.38% when stretched, so d ln m/d ln V is 5.60.", "The remaining notes are on the crystal's structure and ground state.", "The magnetic order is undecided, since the lowest states are too close to rank with confidence. DFT often gives a metal weak moments that the real one lacks, so this one's may not be real."]}, "run_times": {"this_property": ["r²SCAN relaxation in a fixed cell, 5 runs (5 atoms, 1,400 k-points, spin-polarised, 1 step): 8 to 16 s each on 16 vCPUs (Intel Xeon), summing to 60 s."]}}